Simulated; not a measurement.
{"formula": "Ba7Ti2Ta4O21", "space_group": "R-3m", "property": "shifts of the vibrations at Γ with pressure", "method": {"name": "harmonic modes at Γ, from force constants by perturbation theory in r²SCAN, in cells with 2% less and more volume, with the shape and atoms relaxed", "program": "The DFT code, with our own scripts for the modes and their slopes", "known_error": "In our tests on 14 insulators without moments, half of 62 measured slopes, all under 10 cm⁻¹ per GPa, were met within 0.4, and nine in ten within 1.1."}, "notes": ["A Grüneisen parameter is −d ln ν/d ln V, and a slope is that times the frequency over the bulk modulus, both at zero pressure and 0 K.", "Under 50 cm⁻¹ neither a Grüneisen parameter nor a slope counts as a value, since a small error in the forces can change them much.", "In our tests, two codes' Grüneisen parameters differed by up to 0.15 for lines above 170 cm⁻¹, and mostly by up to 0.4 for those from 90 to 150, and none under 90 was compared. For a line near 90 cm⁻¹ that pressure softens fast, they were −5.9 and −4.4.", "Polar modes are taken at their transverse frequencies.", "The values leave out spin–orbit coupling.", "The remaining notes are on the crystal's structure and ground state.", "In a wide-gap oxide of Ti, V, Nb, Ta, Mo or W, the gap in r²SCAN is typically 0 to 15% below the measured edge of absorption, by our tests."], "structure": {"cell": {"a": 5.767, "c": 49.67}, "sites": [["Ba", "3a", 0, 0, 0], ["Ba", "6c", 0, 0, 0.1503], ["Ba", "6c", 0, 0, 0.2357], ["Ba", "6c", 0, 0, 0.3818], ["Ti", "6c", 0, 0, 0.0747], ["Ta", "6c", 0, 0, 0.3081], ["Ta", "6c", 0, 0, 0.4553], ["O", "9e", 0.5, 0, 0], ["O", "18h", 0.1634, 0.8366, 0.0924], ["O", "18h", 0.1637, 0.8363, 0.4726], ["O", "18h", 0.1643, 0.8357, 0.7127]], "relaxed_in": "r²SCAN", "starting_structure": "a guess, made by putting other elements into another crystal's structure, and relaxing or resizing it with learned potentials"}, "values": {"highest_mode_slope_cm-1_per_GPa": 4.1, "highest_mode_gruneisen_parameter": 0.6, "least_gruneisen_parameter_of_modes_from_50_cm-1": 0.53, "modes": [{"frequency_cm-1": 47, "symmetry": "Eu", "allowed_in": "infrared", "gruneisen_parameter": null, "slope_cm-1_per_GPa": null, "kinetic_energy_and_motion": "Ba 54%, Ta 35%"}, {"frequency_cm-1": 55, "symmetry": "Eg", "allowed_in": "Raman", "gruneisen_parameter": 3.3, "slope_cm-1_per_GPa": 1.4, "kinetic_energy_and_motion": "Ba 47%, Ta 31%"}, {"frequency_cm-1": 89, "symmetry": "A2u", "allowed_in": "infrared", "gruneisen_parameter": 3.5, "slope_cm-1_per_GPa": 2.4, "kinetic_energy_and_motion": "Ba 81%"}, {"frequency_cm-1": 91, "symmetry": "Eu", "allowed_in": "infrared", "gruneisen_parameter": 4.2, "slope_cm-1_per_GPa": 3.0, "kinetic_energy_and_motion": "Ba 81%"}, {"frequency_cm-1": 92, "symmetry": "A1g", "allowed_in": "Raman", "gruneisen_parameter": 1.7, "slope_cm-1_per_GPa": 1.2, "kinetic_energy_and_motion": "Ba 70%, Ta 22%"}, {"frequency_cm-1": 97, "symmetry": "A2g", "allowed_in": "neither Raman nor infrared", "gruneisen_parameter": 5.0, "slope_cm-1_per_GPa": 3.8, "kinetic_energy_and_motion": "O 100%"}, {"frequency_cm-1": 97, "symmetry": "Eg", "allowed_in": "Raman", "gruneisen_parameter": 2.1, "slope_cm-1_per_GPa": 1.6, "kinetic_energy_and_motion": "Ba 73%, Ta 21%"}, {"frequency_cm-1": 107, "symmetry": "A1g", "allowed_in": "Raman", "gruneisen_parameter": 3.4, "slope_cm-1_per_GPa": 2.9, "kinetic_energy_and_motion": "Ba 83%"}, {"frequency_cm-1": 111, "symmetry": "Eg", "allowed_in": "Raman", "gruneisen_parameter": 3.2, "slope_cm-1_per_GPa": 2.8, "kinetic_energy_and_motion": "Ba 94%"}, {"frequency_cm-1": 111, "symmetry": "A2u", "allowed_in": "infrared", "gruneisen_parameter": 2.0, "slope_cm-1_per_GPa": 1.8, "kinetic_energy_and_motion": "Ba 76%, Ta 23%"}, {"frequency_cm-1": 113, "symmetry": "A1u", "allowed_in": "neither Raman nor infrared", "gruneisen_parameter": 4.5, "slope_cm-1_per_GPa": 4.0, "kinetic_energy_and_motion": "O 100%"}, {"frequency_cm-1": 117, "symmetry": "A1g", "allowed_in": "Raman", "gruneisen_parameter": 1.9, "slope_cm-1_per_GPa": 1.7, "kinetic_energy_and_motion": "Ba 90%"}, {"frequency_cm-1": 119, "symmetry": "Eu", "allowed_in": "infrared", "gruneisen_parameter": 2.1, "slope_cm-1_per_GPa": 1.9, "kinetic_energy_and_motion": "Ba 89%"}, {"frequency_cm-1": 123, "symmetry": "A2u", "allowed_in": "infrared", "gruneisen_parameter": 1.8, "slope_cm-1_per_GPa": 1.7, "kinetic_energy_and_motion": "Ba 80%, Ta 19%"}, {"frequency_cm-1": 137, "symmetry": "A2u", "allowed_in": "infrared", "gruneisen_parameter": 2.0, "slope_cm-1_per_GPa": 2.1, "kinetic_energy_and_motion": "Ba 66%, Ta 24%"}, {"frequency_cm-1": 138, "symmetry": "A1g", "allowed_in": "Raman", "gruneisen_parameter": 1.9, "slope_cm-1_per_GPa": 2.1, "kinetic_energy_and_motion": "Ba 45%, Ta 44%"}, {"frequency_cm-1": 139, "symmetry": "Eu", "allowed_in": "infrared", "gruneisen_parameter": 2.6, "slope_cm-1_per_GPa": 2.8, "kinetic_energy_and_motion": "Ba 61%, Ta 19%, O 19%"}, {"frequency_cm-1": 140, "symmetry": "Eg", "allowed_in": "Raman", "gruneisen_parameter": 2.0, "slope_cm-1_per_GPa": 2.2, "kinetic_energy_and_motion": "Ba 58%, Ta 35%"}, {"frequency_cm-1": 142, "symmetry": "Eu", "allowed_in": "infrared", "gruneisen_parameter": 2.5, "slope_cm-1_per_GPa": 2.7, "kinetic_energy_and_motion": "Ba 55%, Ta 33%"}, {"frequency_cm-1": 151, "symmetry": "A2u", "allowed_in": "infrared", "gruneisen_parameter": 1.7, "slope_cm-1_per_GPa": 2.0, "kinetic_energy_and_motion": "Ta 48%, Ba 43%"}, {"frequency_cm-1": 153, "symmetry": "Eu", "allowed_in": "infrared", "gruneisen_parameter": 1.3, "slope_cm-1_per_GPa": 1.5, "kinetic_energy_and_motion": "O 98%"}, {"frequency_cm-1": 160, "symmetry": "Eg", "allowed_in": "Raman", "gruneisen_parameter": 1.9, "slope_cm-1_per_GPa": 2.4, "kinetic_energy_and_motion": "O 44%, Ta 43%"}, {"frequency_cm-1": 173, "symmetry": "Eg", "allowed_in": "Raman", "gruneisen_parameter": 2.35, "slope_cm-1_per_GPa": 3.2, "kinetic_energy_and_motion": "O 68%, Ti 16%"}, {"frequency_cm-1": 175, "symmetry": "A1u", "allowed_in": "neither Raman nor infrared", "gruneisen_parameter": 1.18, "slope_cm-1_per_GPa": 1.6, "kinetic_energy_and_motion": "O 100%"}, {"frequency_cm-1": 178, "symmetry": "Eu", "allowed_in": "infrared", "gruneisen_parameter": 2.73, "slope_cm-1_per_GPa": 3.8, "kinetic_energy_and_motion": "O 66%, Ti 22%"}, {"frequency_cm-1": 196, "symmetry": "A1g", "allowed_in": "Raman", "gruneisen_parameter": 1.15, "slope_cm-1_per_GPa": 1.8, "kinetic_energy_and_motion": "Ta 78%"}, {"frequency_cm-1": 199, "symmetry": "Eu", "allowed_in": "infrared", "gruneisen_parameter": 2.78, "slope_cm-1_per_GPa": 4.3, "kinetic_energy_and_motion": "O 62%, Ta 34%"}, {"frequency_cm-1": 212, "symmetry": "A2g", "allowed_in": "neither Raman nor infrared", "gruneisen_parameter": 0.91, "slope_cm-1_per_GPa": 1.5, "kinetic_energy_and_motion": "O 100%"}, {"frequency_cm-1": 220, "symmetry": "Eu", "allowed_in": "infrared", "gruneisen_parameter": 1.72, "slope_cm-1_per_GPa": 2.9, "kinetic_energy_and_motion": "O 88%"}, {"frequency_cm-1": 221, "symmetry": "Eg", "allowed_in": "Raman", "gruneisen_parameter": 2.0, "slope_cm-1_per_GPa": 3.5, "kinetic_energy_and_motion": "O 80%"}, {"frequency_cm-1": 245, "symmetry": "A1u", "allowed_in": "neither Raman nor infrared", "gruneisen_parameter": 0.72, "slope_cm-1_per_GPa": 1.4, "kinetic_energy_and_motion": "O 100%"}, {"frequency_cm-1": 265, "symmetry": "A2g", "allowed_in": "neither Raman nor infrared", "gruneisen_parameter": 0.76, "slope_cm-1_per_GPa": 1.6, "kinetic_energy_and_motion": "O 100%"}, {"frequency_cm-1": 272, "symmetry": "A2u", "allowed_in": "infrared", "gruneisen_parameter": 1.3, "slope_cm-1_per_GPa": 2.8, "kinetic_energy_and_motion": "Ti 40%, O 33%, Ta 25%"}, {"frequency_cm-1": 277, "symmetry": "Eg", "allowed_in": "Raman", "gruneisen_parameter": 0.73, "slope_cm-1_per_GPa": 1.6, "kinetic_energy_and_motion": "O 66%, Ta 28%"}, {"frequency_cm-1": 281, "symmetry": "A1g", "allowed_in": "Raman", "gruneisen_parameter": 1.5, "slope_cm-1_per_GPa": 3.3, "kinetic_energy_and_motion": "Ti 58%, Ta 21%, O 20%"}, {"frequency_cm-1": 284, "symmetry": "Eu", "allowed_in": "infrared", "gruneisen_parameter": 0.74, "slope_cm-1_per_GPa": 1.6, "kinetic_energy_and_motion": "O 98%"}, {"frequency_cm-1": 284, "symmetry": "A1u", "allowed_in": "neither Raman nor infrared", "gruneisen_parameter": 0.6, "slope_cm-1_per_GPa": 1.3, "kinetic_energy_and_motion": "O 100%"}, {"frequency_cm-1": 297, "symmetry": "Eg", "allowed_in": "Raman", "gruneisen_parameter": 0.94, "slope_cm-1_per_GPa": 2.2, "kinetic_energy_and_motion": "O 86%"}, {"frequency_cm-1": 305, "symmetry": "Eu", "allowed_in": "infrared", "gruneisen_parameter": 1.19, "slope_cm-1_per_GPa": 2.8, "kinetic_energy_and_motion": "O 64%, Ti 36%"}, {"frequency_cm-1": 314, "symmetry": "Eg", "allowed_in": "Raman", "gruneisen_parameter": 0.76, "slope_cm-1_per_GPa": 1.9, "kinetic_energy_and_motion": "O 69%, Ti 28%"}, {"frequency_cm-1": 324, "symmetry": "A2u", "allowed_in": "infrared", "gruneisen_parameter": 0.73, "slope_cm-1_per_GPa": 1.8, "kinetic_energy_and_motion": "O 65%, Ti 29%"}, {"frequency_cm-1": 339, "symmetry": "Eu", "allowed_in": "infrared", "gruneisen_parameter": 0.72, "slope_cm-1_per_GPa": 1.9, "kinetic_energy_and_motion": "O 93%"}, {"frequency_cm-1": 362, "symmetry": "Eg", "allowed_in": "Raman", "gruneisen_parameter": 0.6, "slope_cm-1_per_GPa": 1.7, "kinetic_energy_and_motion": "O 95%"}, {"frequency_cm-1": 391, "symmetry": "Eu", "allowed_in": "infrared", "gruneisen_parameter": 0.61, "slope_cm-1_per_GPa": 1.9, "kinetic_energy_and_motion": "O 96%"}, {"frequency_cm-1": 402, "symmetry": "Eg", "allowed_in": "Raman", "gruneisen_parameter": 0.58, "slope_cm-1_per_GPa": 1.8, "kinetic_energy_and_motion": "O 99%"}, {"frequency_cm-1": 422, "symmetry": "A2u", "allowed_in": "infrared", "gruneisen_parameter": 0.53, "slope_cm-1_per_GPa": 1.8, "kinetic_energy_and_motion": "O 99%"}, {"frequency_cm-1": 423, "symmetry": "Eu", "allowed_in": "infrared", "gruneisen_parameter": 0.54, "slope_cm-1_per_GPa": 1.8, "kinetic_energy_and_motion": "O 100%"}, {"frequency_cm-1": 428, "symmetry": "A1g", "allowed_in": "Raman", "gruneisen_parameter": 0.58, "slope_cm-1_per_GPa": 1.9, "kinetic_energy_and_motion": "O 97%"}, {"frequency_cm-1": 430, "symmetry": "A2u", "allowed_in": "infrared", "gruneisen_parameter": 0.58, "slope_cm-1_per_GPa": 2.0, "kinetic_energy_and_motion": "O 94%"}, {"frequency_cm-1": 440, "symmetry": "A1g", "allowed_in": "Raman", "gruneisen_parameter": 0.65, "slope_cm-1_per_GPa": 2.2, "kinetic_energy_and_motion": "O 92%"}, {"frequency_cm-1": 452, "symmetry": "A2u", "allowed_in": "infrared", "gruneisen_parameter": 0.57, "slope_cm-1_per_GPa": 2.0, "kinetic_energy_and_motion": "O 83%"}, {"frequency_cm-1": 465, "symmetry": "A1g", "allowed_in": "Raman", "gruneisen_parameter": 0.55, "slope_cm-1_per_GPa": 2.0, "kinetic_energy_and_motion": "O 80%, Ti 18%"}, {"frequency_cm-1": 504, "symmetry": "Eu", "allowed_in": "infrared", "gruneisen_parameter": 1.48, "slope_cm-1_per_GPa": 5.8, "kinetic_energy_and_motion": "O 100%; stretches Ta–O"}, {"frequency_cm-1": 519, "symmetry": "Eg", "allowed_in": "Raman", "gruneisen_parameter": 1.44, "slope_cm-1_per_GPa": 5.8, "kinetic_energy_and_motion": "O 93%; stretches Ti–O"}, {"frequency_cm-1": 524, "symmetry": "Eu", "allowed_in": "infrared", "gruneisen_parameter": 1.5, "slope_cm-1_per_GPa": 6.1, "kinetic_energy_and_motion": "O 91%; stretches Ti–O"}, {"frequency_cm-1": 570, "symmetry": "A2u", "allowed_in": "infrared", "gruneisen_parameter": 1.19, "slope_cm-1_per_GPa": 5.3, "kinetic_energy_and_motion": "O 95%; stretches Ta–O"}, {"frequency_cm-1": 573, "symmetry": "Eg", "allowed_in": "Raman", "gruneisen_parameter": 1.01, "slope_cm-1_per_GPa": 4.5, "kinetic_energy_and_motion": "O 82%, Ti 15%; stretches Ta–O and Ti–O"}, {"frequency_cm-1": 576, "symmetry": "Eu", "allowed_in": "infrared", "gruneisen_parameter": 1.07, "slope_cm-1_per_GPa": 4.8, "kinetic_energy_and_motion": "O 84%; stretches Ta–O and Ti–O"}, {"frequency_cm-1": 689, "symmetry": "Eg", "allowed_in": "Raman", "gruneisen_parameter": 0.75, "slope_cm-1_per_GPa": 4.0, "kinetic_energy_and_motion": "O 91%; stretches Ta–O"}, {"frequency_cm-1": 696, "symmetry": "Eu", "allowed_in": "infrared", "gruneisen_parameter": 0.74, "slope_cm-1_per_GPa": 4.0, "kinetic_energy_and_motion": "O 91%; stretches Ta–O"}, {"frequency_cm-1": 734, "symmetry": "A1g", "allowed_in": "Raman", "gruneisen_parameter": 0.87, "slope_cm-1_per_GPa": 5.0, "kinetic_energy_and_motion": "O 89%; stretches Ti–O"}, {"frequency_cm-1": 744, "symmetry": "A2u", "allowed_in": "infrared", "gruneisen_parameter": 0.96, "slope_cm-1_per_GPa": 5.6, "kinetic_energy_and_motion": "O 93%; stretches Ta–O and Ti–O"}, {"frequency_cm-1": 780, "symmetry": "A1g", "allowed_in": "Raman", "gruneisen_parameter": 0.86, "slope_cm-1_per_GPa": 5.2, "kinetic_energy_and_motion": "O 96%; stretches Ta–O and Ti–O"}, {"frequency_cm-1": 810, "symmetry": "A2u", "allowed_in": "infrared", "gruneisen_parameter": 0.98, "slope_cm-1_per_GPa": 6.2, "kinetic_energy_and_motion": "O 100%; stretches Ta–O"}, {"frequency_cm-1": 861, "symmetry": "A1g", "allowed_in": "Raman", "gruneisen_parameter": 0.57, "slope_cm-1_per_GPa": 3.8, "kinetic_energy_and_motion": "O 97%; stretches Ta–O"}, {"frequency_cm-1": 863, "symmetry": "A2u", "allowed_in": "infrared", "gruneisen_parameter": 0.6, "slope_cm-1_per_GPa": 4.1, "kinetic_energy_and_motion": "O 97%; stretches Ta–O"}], "bulk_modulus_GPa": 128, "percent_change_of_axes_for_1_percent_of_volume": {"a": 0.29, "c": 0.41}}, "ground_state": {"method": "r²SCAN", "program": "dft", "energy_above_hull_meV_per_atom": 2, "magnetic_order": "none"}, "notes_on_the_results": {"notes": ["A separate calculation of its harmonic spectrum, by frozen waves, found no imaginary mode at its own wavevectors."]}, "run_times": {"this_property": ["r²SCAN relaxation in a fixed cell, 5 runs (34 atoms, 100 k-points): from 21 s (4 steps) to 30 s (7 steps) on 16 vCPUs (AMD EPYC), summing to 2.1 min.", "r²SCAN DFPT Γ-point phonons with their ground state, 3 runs (34 atoms, 25 k-points): 93 s to 2.7 min each on 16 vCPUs (Intel Xeon), summing to 6.7 min.", "Together these used 2.4 vCPU-hours."]}}